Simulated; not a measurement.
{"formula": "TlZnInBr4", "space_group": "P2_1/m", "property": "electric field gradients and quadrupole couplings", "method": {"name": "r²SCAN+rVV10", "program": "dft", "known_error": "In our tests on 74 crystals, 83 quadrupole couplings of various elements lay typically 10% from the measured ones, and within 25% four times in five, though small ones can be far off."}, "notes": ["The gradients are for atoms at rest. Vzz is the tensor's principal value of largest size. A coupling is the size of eQVzz/h, for the isotope's tabulated quadrupole moment Q (Stone, IAEA, INDC(NDS)-0833, 2021). A site's number counts its element's sites in the structure's order.", "Spin–orbit coupling is left out, which can move the gradients at and beside Tl and In. In our tests it moved some heavy elements' by next to nothing, and Bi's in Bi₂Se₃ by over half.", "We haven't compared a gradient at Tl with measurement, so the known error doesn't cover it.", "The remaining notes are on the crystal's structure and ground state.", "Without spin–orbit coupling, the gap in r²SCAN+rVV10 of a halide of Tl or Pb is typically about 10% too narrow.", "With spin–orbit coupling a gap in r²SCAN+rVV10 is usually too narrow, so it needn't be nearer the real one than the gap without."], "values": {"sites": {"Tl": {"Vzz_1e21_V_per_m2": -7.92, "asymmetry": 0.78}, "Zn": {"Vzz_1e21_V_per_m2": 0.93, "asymmetry": 0.64, "isotope": "67Zn", "quadrupole_coupling_size_MHz": 2.76, "highest_NQR_line_MHz": 0.774}, "In": {"Vzz_1e21_V_per_m2": -1.25, "asymmetry": 0.21, "isotope": "115In", "quadrupole_coupling_size_MHz": 23.4, "highest_NQR_line_MHz": 3.88}, "Br1": {"Vzz_1e21_V_per_m2": 23.4, "asymmetry": 0.01, "Vzz_axis": "towards a neighbouring Zn", "isotope": "79Br", "quadrupole_coupling_size_MHz": 174, "highest_NQR_line_MHz": 87.2}, "Br2": {"Vzz_1e21_V_per_m2": 20.8, "asymmetry": 0.21, "Vzz_axis": "towards a neighbouring Zn", "isotope": "79Br", "quadrupole_coupling_size_MHz": 155, "highest_NQR_line_MHz": 78.2}, "Br3": {"Vzz_1e21_V_per_m2": 13.5, "asymmetry": 0.17, "Vzz_axis": "towards a neighbouring Zn", "isotope": "79Br", "quadrupole_coupling_size_MHz": 101, "highest_NQR_line_MHz": 50.7}}}, "structure": {"cell": {"a": 6.914, "b": 7.256, "c": 9.336, "beta": 109.62}, "sites": [["Tl", "2e", 0.1979, 0.25, 0.0363], ["Zn", "2e", 0.7965, 0.25, 0.2167], ["In", "2e", 0.2833, 0.25, 0.5795], ["Br", "2e", 0.5691, 0.25, 0.3598], ["Br", "2e", 0.6283, 0.25, 0.9458], ["Br", "4f", -0.0295, 0.0075, 0.7121]], "relaxed_in": "r²SCAN+rVV10", "starting_structure": "a calculated one from the Alexandria database"}, "ground_state": {"method": "r²SCAN+rVV10", "program": "dft", "energy_above_hull_meV_per_atom": 4, "magnetic_order": "none"}, "notes_on_the_results": {"notes": ["By Löwdin's projections, Br1's p orbital along the axis of Vzz holds 1.74 electrons, and the two across it 1.88 each on average; Br2's p orbital along the axis of Vzz holds 1.75 electrons, and the two across it 1.87 each on average; Br3's p orbital along the axis of Vzz holds 1.79 electrons, and the two across it 1.83 each on average. These counts move charge from anions to cations, so they compare only between sites with like neighbours, and to about 0.03 electron. In our tests an imbalance of under 0.2 electron followed the gradient poorly."]}, "run_times": {"this_property": ["r²SCAN+rVV10 single point with electric field gradients (14 atoms, 90 k-points): 12 s on 16 vCPUs (Intel Xeon).", "r²SCAN+rVV10 single point (14 atoms, 90 k-points): 19 s on 16 vCPUs (Intel Xeon).", "Together these used 8.3 vCPU-minutes."]}}